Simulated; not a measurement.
{"subject": "Diffusion of one Ru adatom on Mg(0001)", "series": ["Adatoms on Mg(0001), in which the adatom changes", "Ru adatoms on metals' close-packed faces, in which the substrate's metal changes"], "substrate": "The cell has Mg₆₄ and one adatom, in 12.71 × 12.71 Å at 60°, and is 23.2 Å high. It was cut from the hcp crystal (a = 3.177 Å in r²SCAN+rVV10, and r²SCAN+rVV10's c/a of 1.618), with close-packed rows along x, and its lowest 32 atoms are held. The clean slab was relaxed in each semilocal method, also from one random shake, which found nothing lower by over 0.02 eV. No other reconstruction was tried, whatever the real face does.", "method": {"r²SCAN+rVV10": "Plane-wave PAW in the DFT code, with a cutoff of 450 eV (the middle of a smooth one), 3 × 3 k-points centred on Γ, Gaussian smearing of 0.15 eV extrapolated to zero, and a dipole correction. Spin is collinear, with a free moment. Each site and saddle is converged to 0.03 eV/Å on DFT's own forces, and each saddle's DFT curvature along its path is negative or nearly zero, unless a doubt says otherwise. Forces had an SCF tolerance of 1e-6 eV an atom, which is looser than the default. Each energy had the default, and the program's search for lower electronic states.", "PBEsol": "Converged in the same way at its own lattice constant (-0.0%), with a cutoff of 420 eV. r²SCAN+rVV10's points didn't give its barriers, so it had a search of its own, from those paths.", "RPBE": "Converged in the same way at its own lattice constant (+1.7%), with a cutoff of 420 eV. r²SCAN+rVV10's points didn't give its barriers, so it had a search of its own, from those paths.", "search": "The learned potential PET-MAD-S v1.6.0 and then PET-OMat-S v1.0.0, corrected to this case's 26 r²SCAN+rVV10 points, proposed the structures. From 6 unlike places it found 1 site and traced 2 paths between sites, and 2 exchanges with one surface atom, of which DFT followed the lowest if it came within about 0.6 eV of the hops. Every energy here is DFT's, but which sites a saddle joins, and the stability of each point in other directions, rest on that corrected potential.", "left_out": "The energies have no zero-point or thermal part, and no spin–orbit coupling. The cell is neutral, and the surface has no defects but those named."}, "known_errors": ["Against 87 measured barriers on flat faces, mostly of metals, r²SCAN+rVV10's median error is 26% (0.08 eV), more often too high than too low, which misses our mark of 20%. Between cases that share an adatom or a substrate and differ by over 0.1 eV, it has the right order in 169 of 186 pairs, with a mean error of 47% of the mean difference. The measurements have errors too, and those of different laboratories sometimes differ severalfold. On the 67 that all three have, the median errors are 25% in r²SCAN+rVV10, 26% in PBEsol and 19% in RPBE.", "Against 26 measured adsorption energies of metal atoms, nearly all on metals, r²SCAN+rVV10's median error is 26% (0.53 eV; always guessing the measured median gives 15%), and it binds too strongly in 21. That misses our mark of 10%.", "A harder search from other starts, begun on another potential, was made for 24 random cases of this sort. It changed none of 31 barriers by over 0.03 eV, and 2 more had a value in only one of the searches. Rearranged structures are only met by chance, and it met one over 0.1 eV below the usual search's lowest in 1 of those cases. In one its lowest site was 1.6 eV (20%) higher.", "In 15 random cases on flat metals, two more layers with a finer k-mesh and more vacuum changed barriers by a mean of 0.01 eV (2% of their mean size) and at most 0.03 eV, and adsorption energies by a mean of 0.04 eV (1% or less of their mean size) and at most 0.14 eV. In 1 case the larger cell gave no barrier. In one more the two cells' lowest sites were unlike structures, 2.8 eV apart.", "In 11 random cases on flat metals, a wider cell changed barriers by a mean of 0.01 eV (3% of their mean size) and at most 0.07 eV, and adsorption energies by a mean of 0.04 eV (1% of their mean size) and at most 0.11 eV. In one more the two cells' lowest sites were unlike structures, 1.1 eV apart."], "meanings": "An adsorption energy is from the clean slab and the free atom, and is negative where the atom binds. A barrier for hopping is the highest saddle on the lowest route that was found from the adatom's lowest site to a copy of it, less that site's energy. A structure counts as rearranged, and not as a site, if an atom of the slab has left its place, or if the adatom lies over 2 Å below where it would touch the slab from above (by covalent radii). In an exchange the adatom takes a surface atom's place, and that atom becomes the adatom. Its barrier also counts from the lowest site.", "doubts": ["Some of these results are doubtful; see the notes after them."], "energies_eV": {"barrier for hopping, in the easiest direction": {"r²SCAN+rVV10": 0.134, "RPBE": 0.133}, "barrier for exchange with a surface atom": {"r²SCAN+rVV10": 0.172, "PBEsol": 0.045, "RPBE": 0.099}, "adsorption energy": {"r²SCAN+rVV10": -3.277, "PBEsol": -4.184, "RPBE": -3.094}, "energy after an exchange, from the adatom's lowest site": {"r²SCAN+rVV10": -2.649}, "adsorption energy in the rearranged structure": {"r²SCAN+rVV10": -4.474}}, "not_found": ["The barrier for hopping in the easiest direction isn't given in PBEsol, as PBEsol's lowest route runs below the site from which it starts, by a DFT point on its path, so the atom may be trapped on the way. That route's top lies 0.09 eV above the site."], "agreement_between_methods": ["The barrier for hopping spans 0.001 eV among these 2 methods, or 1% of their mean size.", "The adsorption energy spans 1.090 eV among these 3 methods, or 31% of their mean size.", "Of the easiest hop and exchange, the easiest hop is lower in r²SCAN+rVV10, while exchange is lower in RPBE.", "They agree on the sign of each energy that more than one of them gives."], "rates_per_second": {"about": "At 25, 100, 250 and 400 °C, for crossing one copy of that saddle from the site that its barrier counts from, by transition-state theory with no tunnelling or recrossing. Every method takes r²SCAN+rVV10's prefactors, which treat the adatom alone, on a held slab, as a quantum harmonic oscillator. The prefactors haven't been checked against measurements, and an error of 0.1 eV in a barrier changes a rate 49-fold at 25 °C and 5.6-fold at 400 °C.", "hopping, in the easiest direction": {"prefactor": "2.5e12, 2.5e12, 2.5e12, 2.5e12 (from vibrations of 2.1, 3.4 and 3.7 THz at the site, and 2.8 and 3.9 THz across the saddle)", "note": "The barrier is under 3 kT from 250 °C in r²SCAN+rVV10 and RPBE. The motion is then no longer by separate hops, and the rate is only a scale.", "r²SCAN+rVV10": "1.4e10, 3.9e10, 1.3e11, 2.5e11", "RPBE": "1.4e10, 4.0e10, 1.3e11, 2.5e11", "fastest_over_slowest": "1, 1, 1, 1"}, "exchange with a surface atom": {"prefactor": "2.5e12, 2.5e12, 2.5e12, 2.5e12 (assumed to be that for hopping in the easiest direction, so these rates may be tenfold off or more)", "note": "The barrier is under 3 kT from 25 °C in PBEsol, and from 250 °C in RPBE, and from 400 °C in r²SCAN+rVV10. The motion is then no longer by separate hops, and the rate is only a scale.", "r²SCAN+rVV10": "3.1e9, 1.2e10, 5.5e10, 1.3e11", "PBEsol": "4.3e11, 6.2e11, 9.2e11, 1.1e12", "RPBE": "5.3e10, 1.1e11, 2.8e11, 4.5e11", "fastest_over_slowest": "1.4e2, 52, 17, 8.9"}}, "routes_in_r²SCAN+rVV10": {"barrier for hopping, in the easiest direction": "Routes of this height span the whole plane. On the corrected potential one of them has 2 moves, of 1.6 and 1.6 Å, and advances by (-1.6, -2.8) Å.", "barrier for exchange with a surface atom": "On the corrected potential the Mg atom that is pushed out ends 1.6 Å from where the adatom was."}, "sites_and_saddles_in_r²SCAN+rVV10": {"lowest site": {"place": "a bridge", "nearest_neighbours_A": "2 Mg at 2.53, 1 Mg at 2.78, 1 Mg at 2.84", "height_over_the_clean_slab's_outermost_atom_A": 1.53, "most_displaced_atom_of_the_slab": "Mg, by 0.35 Å", "adatom's_Hirshfeld_moment_muB": 1.82, "cell's_moment_muB": 1.62, "change_in_the_work_function_eV": -0.02, "atoms_around_the_adatom_A": "Ru 0.00 0.00 0.00; Mg 0.94 1.54 -1.77; Mg -0.87 -1.59 -1.77; Mg -2.10 1.21 -1.36; Mg 2.19 -1.27 -1.29; Mg 0.80 -0.46 -4.21"}, "saddle of the hop": {"energy_over_the_lowest_site_eV": 0.134, "place": "0.2 Å from an hcp hollow (above an atom of the second layer)", "nearest_neighbours_A": "1 Mg at 2.55, 2 Mg at 2.60", "height_over_the_clean_slab's_outermost_atom_A": 1.63, "most_displaced_atom_of_the_slab": "Mg, by 0.25 Å", "adatom's_Hirshfeld_moment_muB": 1.98, "cell's_moment_muB": 1.88, "change_in_the_work_function_eV": -0.05, "adatom's_rough_share_of_the_motion_along_the_path": 0.54, "atoms_around_the_adatom_A": "Ru 0.00 0.00 0.00; Mg 0.00 1.76 -1.85; Mg 1.60 -1.15 -1.70; Mg -1.60 -1.15 -1.70; Mg 3.09 1.59 -1.51; Mg -3.09 1.59 -1.51; Mg 0.00 -3.87 -1.59"}, "saddle of the exchange": {"energy_over_the_lowest_site_eV": 0.172, "nearest_neighbours_A": "1 Mg at 2.45, 1 Mg at 2.56, 1 Mg at 2.63, 1 Mg at 2.88", "height_over_the_clean_slab's_outermost_atom_A": 1.07, "most_displaced_atom_of_the_slab": "Mg, by 0.91 Å, with its neighbours 1 Ru at 2.45, 1 Mg at 2.82, 1 Mg at 2.85, 1 Mg at 2.87 Å", "adatom's_Hirshfeld_moment_muB": 1.63, "cell's_moment_muB": 1.65, "change_in_the_work_function_eV": 0.02, "adatom's_rough_share_of_the_motion_along_the_path": 0.38, "atoms_around_the_adatom_A": "Ru 0.00 0.00 0.00; Mg 1.71 -0.66 -1.63; Mg -2.32 -0.29 -1.05; Mg -0.62 2.36 -0.98; Mg -0.44 -2.69 -0.94; Mg 2.47 2.19 -0.96; Mg -0.46 0.49 -3.50"}, "end of the exchange": {"energy_over_the_lowest_site_eV": -2.649, "nearest_neighbours_A": "1 Mg at 2.41, 3 Mg at 2.74", "height_over_the_clean_slab's_outermost_atom_A": -0.55, "most_displaced_atom_of_the_slab": "Mg, by 1.86 Å, with its neighbours 1 Ru at 2.41 Å", "place": "in the place of the atom that it pushed out", "adatom's_Hirshfeld_moment_muB": 0.0, "change_in_the_work_function_eV": -0.37, "atoms_around_the_adatom_A": "Ru 0.00 0.00 0.00; Mg 0.00 0.00 2.41; Mg 1.54 0.89 -2.08; Mg 0.00 -1.78 -2.08; Mg -1.54 0.89 -2.08; Mg 1.47 2.55 0.49; Mg 2.94 0.00 0.49; Mg -1.47 2.55 0.49; Mg 1.47 -2.55 0.49; Mg -1.48 -2.55 0.49; Mg -2.95 0.00 0.49"}, "rearranged structure": {"energy_over_the_lowest_site_eV": -1.197, "place": "beneath the surface", "nearest_neighbours_A": "2 Mg at 2.51, 2 Mg at 2.70, 2 Mg at 2.74, 1 Mg at 2.85, 1 Mg at 2.86", "height_over_the_clean_slab's_outermost_atom_A": -0.8, "most_displaced_atom_of_the_slab": "Mg, by 2.03 Å, with its neighbours 1 Ru at 2.51, 2 Mg at 2.86 Å", "adatom's_Hirshfeld_moment_muB": 0.0, "change_in_the_work_function_eV": -0.19, "atoms_around_the_adatom_A": "Ru 0.00 0.00 0.00; Mg 1.33 0.77 -1.99; Mg -2.12 -1.23 0.53; Mg 2.58 -0.22 0.79; Mg 1.09 2.35 0.79; Mg -0.39 -1.96 -1.87; Mg -1.90 0.64 -1.87; Mg 0.71 -2.64 0.82; Mg -1.93 1.93 0.82; Mg 2.71 -2.02 -1.76; Mg -0.40 3.36 -1.76"}}, "in_the_other_searches": {"PBEsol": {"lowest site": {"place": "a bridge", "nearest_neighbours_A": "2 Mg at 2.46, 1 Mg at 2.66, 1 Mg at 2.67", "size_of_the_adatom's_moment_muB": 0.28}, "saddle of the easiest hop": {"nearest_neighbours_A": "1 Mg at 2.40, 1 Mg at 2.56, 1 Mg at 2.59, 1 Mg at 2.87", "size_of_the_adatom's_moment_muB": 0.42}}, "RPBE": {"lowest site": {"place": "a bridge", "nearest_neighbours_A": "2 Mg at 2.53, 2 Mg at 2.77", "size_of_the_adatom's_moment_muB": 1.16}, "saddle of the easiest hop": {"place": "0.7 Å from an fcc hollow (above no atom of the second layer)", "nearest_neighbours_A": "1 Mg at 2.47, 2 Mg at 2.65", "size_of_the_adatom's_moment_muB": 1.2}}}, "clean_surface": {"work_function_eV": {"r²SCAN+rVV10": 3.96, "PBEsol": 3.86, "RPBE": 3.73}}, "free_atom": {"moment_muB": {"r²SCAN+rVV10": 4.0, "PBEsol": 4.0, "RPBE": 4.0}}, "notes_on_the_results": {"doubts": ["The search met a structure in which the atom has gone beneath the surface, or displaced or reacted with its atoms, and which is 1.20 eV lower in r²SCAN+rVV10, 2.87 eV lower in PBEsol and 1.23 eV lower in RPBE. So any barriers are those of a metastable adatom, and the barrier to that structure, which wasn't calculated, may be lower.", "The separate search in PBEsol gave a lower barrier for exchange with a surface atom. Its saddle isn't quite r²SCAN+rVV10's, so the difference may be a missed path's, and not the functional's.", "The methods give the adatom unlike spins at its lowest site, with 1.8 μB in r²SCAN+rVV10, 0.3 μB in PBEsol and 1.2 μB in RPBE."]}, "run_times": ["r²SCAN+rVV10 relaxation of a bulk metal in the DFT code (2 atoms): 15 s on 8 vCPUs (AMD EPYC).", "r²SCAN+rVV10 relaxation of a clean slab (64 atoms): 142 s on 16 vCPUs (AMD EPYC).", "search for sites and paths on the learned potential PET-MAD-S v1.6.0 (65 atoms): 240 s on 8 vCPUs (AMD EPYC).", "r²SCAN+rVV10 single points that steer the search in the DFT code, 7 runs (65 atoms): 75 to 544 s each on 16 vCPUs (AMD EPYC, Intel Xeon).", "search for sites and paths on the learned potential PET-OMat-S v1.0.0, corrected to the DFT points so far, 10 runs (65 atoms): 193 to 328 s each on 8 vCPUs (AMD EPYC).", "r²SCAN+rVV10 points that settle a minimum, and its search for lower states, in the DFT code, 3 runs (65 atoms): 290 to 551 s each on 16 vCPUs (AMD EPYC, Intel Xeon).", "r²SCAN+rVV10 points that settle a saddle, and its search for lower states, in the DFT code, 3 runs (65 atoms): 506 to 642 s each on 16 vCPUs (AMD EPYC, Intel Xeon).", "r²SCAN+rVV10 single point of a clean slab, with the search for lower states, in the DFT code (64 atoms): 157 s on 16 vCPUs (AMD EPYC).", "r²SCAN+rVV10 states of a free atom in the DFT code (1 atoms): 40 s on 8 vCPUs (AMD EPYC).", "r²SCAN+rVV10 single points for the adatom's vibrations in the DFT code, 2 runs (65 atoms): 772 to 867 s each on 16 vCPUs (AMD EPYC, Intel Xeon).", "PBEsol relaxation of a bulk metal in the DFT code (2 atoms): 7 s on 8 vCPUs (AMD EPYC).", "PBEsol relaxation of a clean slab, 2 runs (64 atoms): 26 to 138 s each on 16 vCPUs (AMD EPYC, Intel Xeon).", "PBEsol single point of a clean slab, with the search for lower states, in the DFT code (64 atoms): 162 s on 16 vCPUs (Intel Xeon).", "PBEsol states of a free atom in the DFT code (1 atoms): 14 s on 8 vCPUs (AMD EPYC).", "PBEsol points that settle a minimum, and its search for lower states, in the DFT code, 4 runs (65 atoms): 113 to 522 s each on 16 vCPUs (AMD EPYC, Intel Xeon).", "PBEsol points that settle a saddle, and its search for lower states, in the DFT code, 3 runs (65 atoms): 310 to 947 s each on 16 vCPUs (AMD EPYC, Intel Xeon).", "PBEsol single points that steer the search in the DFT code, 2 runs (65 atoms): 51 to 112 s each on 16 vCPUs (AMD EPYC, Intel Xeon).", "RPBE relaxation of a bulk metal in the DFT code (2 atoms): 7 s on 8 vCPUs (AMD EPYC).", "RPBE relaxation of a clean slab, 2 runs (64 atoms): 17 to 274 s each on 16 vCPUs (AMD EPYC, Intel Xeon).", "RPBE single point of a clean slab, with the search for lower states, in the DFT code (64 atoms): 136 s on 16 vCPUs (AMD EPYC).", "RPBE states of a free atom in the DFT code (1 atoms): 16 s on 8 vCPUs (AMD EPYC).", "RPBE points that settle a minimum, and its search for lower states, in the DFT code, 3 runs (65 atoms): 162 to 339 s each on 16 vCPUs (AMD EPYC, Intel Xeon).", "RPBE points that settle a saddle, and its search for lower states, in the DFT code, 7 runs (65 atoms): 94 to 604 s each on 16 vCPUs (AMD EPYC, Intel Xeon).", "RPBE single points that steer the search in the DFT code, 2 runs (65 atoms): 65 to 113 s each on 16 vCPUs (AMD EPYC)."]}